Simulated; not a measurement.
{"formula": "Mg4PdAu5", "space_group": "C2/m", "property": "relaxed structure and formation energy", "method": {"name": "r²SCAN", "program": "dft", "known_error": "On alloys and other crystals with few anions or none in our tests, it missed measured formation enthalpies by 0.05 eV per atom and volumes by 1.5% on average. Its competing phases and elements may have used any of our builds. Put on one zero, their energies agreed within 0.13 meV per atom in nine of ten, but about one magnetic run in fifty ended in another state."}, "notes": ["A learned potential took the relaxation's first steps, and DFT finished it. No distortion of lower symmetry was looked for, except any that an order of spins or orbitals brings, so the crystal may be unstable against one.", "The values with spin–orbit coupling rest on a further run, with no atom moved. All the others leave it out.", "The hull is built from a list of measured and predicted phases of these elements, in the same method. Most of those were relaxed by a learned potential and then loosely by DFT, which in a few left the potential's cell as it was.", "In our tests the cohesive energies of 22 transition metals missed by 0.4 eV per atom on average, and a compound carries its elements' errors in proportion.", "The states at the Fermi level are averaged over about 0.1 eV.", "A label such as Mg1 counts that element's sites, in the structure's order.", "The formation energy is relative to hcp Mg, fcc Pd (ferromagnetic in r²SCAN, unlike the real metal; the moments lower that metal by about 10 meV per Pd atom) and fcc Au.", "Our list of phases has no other structure of this formula, so none was compared."], "structure": {"cell": {"a": 14.857, "b": 4.371, "c": 5.644, "beta": 111.53}, "sites": [["Mg", "4i", 0.1973, 0, 0.1047], ["Mg", "4i", 0.4068, 0, 0.6703], ["Pd", "2a", 0, 0, 0], ["Au", "2c", 0, 0, 0.5], ["Au", "4i", 0.2067, 0, 0.6106], ["Au", "4i", 0.3949, 0, 0.1532]], "relaxed_in": "r²SCAN", "before_relaxation": {"source": "a calculated one from the Alexandria database", "space_group": "C2/m", "cell": {"a": 14.908, "b": 4.424, "c": 5.682, "beta": 110.41}, "sites": [["Mg", "4i", 0.1969, 0, 0.1066], ["Mg", "4i", 0.4075, 0, 0.6692], ["Pd", "2a", 0, 0, 0], ["Au", "2c", 0, 0, 0.5], ["Au", "4i", 0.2069, 0, 0.6126], ["Au", "4i", 0.3941, 0, 0.1514]]}}, "values": {"formation_energy_eV_per_atom": -0.551, "energy_above_hull_meV_per_atom": 30, "cohesive_energy_eV_per_atom": 3.36, "band_gap_eV": 0.0, "states_at_fermi_level_per_eV_per_atom": 0.29, "unenhanced_sommerfeld_coefficient_mJ_per_K2_per_mol_of_atoms": 0.69, "density_g_per_cm3": 11.58, "volume_Å3_per_atom": 17.05, "magnetic_order": "none", "formation_energy_with_spin_orbit_eV_per_atom": -0.558, "band_gap_with_spin_orbit_eV": 0.0, "states_at_fermi_level_with_spin_orbit_per_eV_per_atom": 0.3, "dimensions_of_bonding": 3, "is_polar": false, "nearest_neighbours_Å": {"Mg–Au": 2.7, "Mg–Pd": 2.77, "Pd–Au": 2.82}, "neighbours": {"Mg1": "7 Au at 2.70 to 2.85 Å, 1 Pd at 2.77 Å and 4 Mg (2 at 3.16 and 2 at 3.20 Å)", "Mg2": "8 Au at 2.74 to 2.93 Å, 2 Pd at 2.87 Å and 2 Mg at 3.20 Å", "Pd": "6 Mg (2 at 2.77 and 4 at 2.87 Å) and 6 Au (2 at 2.82 and 4 at 2.99 Å) [cuboctahedron]", "Au1": "2 Pd at 2.82 Å, 6 Au (2 at 2.90 and 4 at 2.97 Å) and 4 Mg at 2.93 Å [cuboctahedron]", "Au2": "7 Mg at 2.78 to 2.87 Å and 6 Au at 2.90 to 3.30 Å", "Au3": "6 Mg at 2.70 to 2.86 Å, 5 Au (2 at 2.97, 2 at 3.21 and 1 at 3.30 Å) and 2 Pd at 2.99 Å"}, "lowest_mixture_of_other_formulas": [{"formula": "MgAu", "space_group": "Pm-3m", "share_of_atoms": 0.6, "formation_energy_eV_per_atom": -0.61, "structure_is_from": "the Materials Project"}, {"formula": "MgPdAu2", "space_group": "P4/mmm", "share_of_atoms": 0.4, "formation_energy_eV_per_atom": -0.536, "structure_is_from": "Alexandria"}], "energy_above_that_mixture_meV_per_atom": 30}, "notes_on_the_results": {"notes": ["The relaxed crystal is itself among the listed phases, one from Alexandria.", "No lower state came from starting with parallel spins."]}, "run_times": {"relaxation_and_ground_state": ["The learned potential PET-MAD, first guess at the structure, which DFT may not use (10 atoms): 16 s on 4 vCPUs (AMD EPYC).", "r²SCAN single point, 2 runs (10 atoms): 13 s (48 k-points, spin-polarised) and 13 s (200 k-points, light settings) on 4 vCPUs (AMD EPYC).", "r²SCAN single point, 3 runs (10 atoms): from 8 s (200 k-points, spin-polarised, light settings) to 13 s (540 k-points) on 16 vCPUs (AMD EPYC), summing to 31 s.", "r²SCAN relaxation, 2 runs (10 atoms): 12 s (243 k-points, 5 steps) and 23 s (540 k-points, 6 steps) on 16 vCPUs (AMD EPYC).", "r²SCAN single point with band energies (10 atoms, 243 k-points, bands at 372 k-points): 13 s on 16 vCPUs (AMD EPYC).", "r²SCAN single point with density of states (10 atoms, 135 k-points, 1,080-point k-mesh for the density of states): 7 s on 16 vCPUs (AMD EPYC).", "r²SCAN+SOC single point with density of states (10 atoms, 135 k-points, 1,080-point k-mesh for the density of states): 43 s on 16 vCPUs (AMD EPYC).", "Together these used 37 vCPU-minutes."]}}